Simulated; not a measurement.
{"formula": "MgBeTe2", "space_group": "P-4m2", "property": "dielectric response", "method": {"name": "r²SCAN perturbation theory for the field, and r²SCAN+rVV10 finite displacements for the vibrations, at 0 K", "program": "dft", "known_error": "In our tests against measurements, in r²SCAN, electronic permittivities of main-group and closed-shell compounds were typically 4% too high (65 crystals), and static ones under 20 were 4% off (85, mostly measured at room temperature)."}, "notes": ["The indices and the reflectance, at normal incidence, hold well below the gap and above the vibrations, and the polarisability is by Clausius and Mossotti's relation. A single permittivity is a mean over directions, and the single index and the reflectance follow from the mean electronic permittivity. The principal indices are listed lowest first, and the birefringence is their spread.", "Tensors have x along a and y in the plane of a and b, and a Born tensor is that of the atom at its site's listed position, with a row for each direction of the field.", "The listed frequencies are harmonic, at Γ and transverse, with each degenerate set given once. Stability away from Γ wasn't calculated.", "The static permittivity is for a cell that keeps its shape, so it leaves out any part from a piezoelectric strain.", "The values leave out spin–orbit coupling.", "The remaining notes are on the crystal's structure and ground state.", "The gap in r²SCAN+rVV10 is typically 20 to 30% too narrow, by our tests.", "With spin–orbit coupling a gap in r²SCAN+rVV10 is usually too narrow, so it needn't be nearer the real one than the gap without."], "structure": {"cell": {"a": 4.203, "c": 6.247}, "sites": [["Mg", "1a", 0, 0, 0], ["Be", "1c", 0.5, 0.5, 0.5], ["Te", "2g", 0, 0.5, 0.2847]], "relaxed_in": "r²SCAN+rVV10", "starting_structure": "a calculated one from the Alexandria database"}, "values": {"static_permittivity": 8.19, "electronic_permittivity": 5.93, "ionic_permittivity": 2.26, "refractive_index": 2.44, "principal_refractive_indices": [2.431, 2.438, 2.438], "birefringence": 0.006, "reflectance_below_the_gap": 0.175, "electronic_polarisability_Å3_per_formula_unit": 16.4, "static_permittivity_tensor": [[8.34, 0, 0], [0, 8.34, 0], [0, 0, 7.89]], "electronic_permittivity_tensor": [[5.94, 0, 0], [0, 5.94, 0], [0, 0, 5.91]], "born_charges_e": [{"site": "Mg", "mean": 1.89, "tensor": [[1.68, 0, 0], [0, 1.68, 0], [0, 0, 2.32]]}, {"site": "Be", "mean": 1.69, "tensor": [[1.9, 0, 0], [0, 1.9, 0], [0, 0, 1.29]]}, {"site": "Te", "mean": -1.79, "tensor": [[-2.08, 0, 0], [0, -1.49, 0], [0, 0, -1.8]]}], "infrared_active_frequencies_cm-1": [74, 247, 295, 367, 456], "permittivity_that_each_adds": [0.12, 0.43, 0.57, 1.05, 0.09], "other_optical_frequencies_cm-1": [144], "highest_polar_longitudinal_frequency_cm-1": 468}, "ground_state": {"method": "r²SCAN+rVV10", "program": "dft", "energy_above_hull_meV_per_atom": 69, "magnetic_order": "none"}, "notes_on_the_results": {"notes": ["Of the 2.26 that the ions add to the mean permittivity, 1.05 comes from the vibration at 367 cm⁻¹ (kinetic energy 93% Be), 0.57 from that at 295 cm⁻¹ (87% Mg and 10% Te) and 0.43 from that at 247 cm⁻¹ (82% Mg and 17% Te). The lowest vibration that adds 0.1 or more is at 74 cm⁻¹ (88% Te), and adds 0.12. The polar vibrations' mean frequency, weighted by what each adds and taken over inverse squares, is 229 cm⁻¹.", "The lowest optical vibration's kinetic energy is 88% Te, and the highest one's 94% Be."]}, "run_times": {"this_property": ["r²SCAN+rVV10 finite-difference Γ-point phonons with their ground state (4 atoms, 150 k-points): 14 s on 16 vCPUs (AMD EPYC).", "r²SCAN DFPT permittivity and Born charges with their ground state (4 atoms, 150 k-points, further k-points of its own for the field's response): 26 s on 4 vCPUs (AMD EPYC).", "Together these used 5.5 vCPU-minutes."]}}